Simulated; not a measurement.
{"molecule": "Mo(MeCp)(CO)2(NO)", "what": "The cross section and rate for the ionisation of dicarbonyl(methylcyclopentadienyl)(nitrosyl)molybdenum by electrons, with its polarisability, in the gas", "formula": "C8H7MoNO3", "ligands": {"MeCp": "methylcyclopentadienyl", "CO": "carbonyl", "NO": "nitrosyl"}, "about": "Each species is calculated as one molecule in vacuum, in its lowest form found. Molecules are chosen to fill series, and some have never been made.", "series": ["The ions of Mo(CO)2(NO)X, in the gas", "The ions of Mo(MeCp)(CO)ₙ(NO), in the gas"], "method": {"structure": "The lowest form found of the neutral, a singlet, from starts that the learned potential OrbMol-v2 proposed. It was relaxed in ωB97X-D3(BJ), in PySCF.", "cross_section": "The binary-encounter-Bethe (BEB) model of Kim and Rudd (Phys. Rev. A 50, 3954), a formula with no fitted constant, on the binding and kinetic energies of Hartree–Fock orbitals from PySCF 2.15.1. Those are in def2-TZVP. The level with the largest share (88%) of the orbital that ωB97X-D3(BJ)'s ion lacks is moved to ωB97M-V's vertical ionisation energy, as is any that lies above that, and the others keep Hartree–Fock's energies, which are often too deep. The rates depend strongly on those levels, so they're rougher than the peak. It's the total over all the ions that a collision gives, but leaves out excitation followed by autoionisation. Orbitals of like energies are listed together. Atoms beyond Ne have that basis uncontracted, and SBKJC core potentials, after Huo and Kim (Chem. Phys. Lett. 319, 576). Ionisation from those cores is left out.", "on_G₀W₀'s_levels": "The same sum, on ωB97X-D3(BJ)'s orbitals in that basis, with their binding energies from PySCF's G₀W₀ (density-fitted, by analytic continuation), and with no level moved. Each estimates a band of the photoelectron spectrum, without spin–orbit coupling, though beyond about 20 eV a real band often breaks up into satellites. Levels that DFT puts deeper than 40 eV only keep DFT's energies, and are marked so. A level's make-up is Löwdin's, in the free atoms' orbitals.", "dipole_and_polarisability": "ωB97M-V without its VV10 term, in PySCF, with all electrons in x2c-TZVPPall and diffuse functions. The polarisability is the electronic part alone, from the dipole in small static fields."}, "checks_against_measurements": ["On 1 measured peak cross section of a transition metal's compound, BEB on Hartree–Fock's levels is off by 0.30 Å² (2.0%), but that is too few to judge. BEB on G₀W₀'s levels is off by 9.7%.", "The rates, and the cross sections away from the peak, aren't checked.", "On 23 measured first photoelectron bands of transition metals' compounds (mostly closed shells), G₀W₀ is off by a mean of 0.25 eV (2.6%) and at most 0.7 eV, which passes the limit of 5% that was set beforehand. Their deeper levels aren't checked.", "On 16 measured polarisabilities (of hydrides, halides, three metallocenes and OsO4), ωB97M-V is off by a mean of 0.31 Å³ (3.6%), which passes the limit of 6% that was set beforehand, as do its trends. It had no case like this one, so this counts as unchecked."], "doubts": ["Some of these results are doubtful; see the notes after them."], "vertical_ionisation_energy_eV": {"ωB97M-V": 7.66, "PBE0-D3(BJ)": 7.74, "r²SCAN-D4": 7.76, "B2GP-PLYP-D3(BJ)": 8.44}, "Hartree–Fock_orbitals_[binding_eV,kinetic_eV,electrons]": [[8.6, 45.7, 4, "moved to the ionisation energy"], [8.9, 49.0, 2], [10.2, 35.1, 4], [14.3, 35.1, 2], [14.4, 30.0, 2], [14.8, 38.7, 2], [15.6, 35.5, 4], [16.3, 29.9, 4], [16.9, 53.0, 6], [17.3, 50.3, 4], [17.8, 47.8, 4], [18.2, 51.3, 2], [19.0, 63.9, 2], [19.3, 32.3, 2], [20.4, 33.2, 2], [21.1, 35.6, 2], [21.7, 68.0, 4], [25.3, 56.1, 4], [26.9, 41.3, 2], [28.4, 38.4, 2], [32.8, 38.5, 2], [40.7, 77.3, 4], [41.9, 75.0, 2], [50.9, 49.2, 6], [82.0, 32.7, 2], [307.2, 436.0, 16], [428.2, 602.3, 2], [561.5, 794.5, 6]], "BEB_cross_section_Å²": {"8 eV": 0.129, "10 eV": 1.08, "12 eV": 2.5, "15 eV": 4.5, "20 eV": 8.83, "30 eV": 16.6, "50 eV": 23.6, "70 eV": 25.5, "100 eV": 25.4, "200 eV": 20.9, "500 eV": 12.6, "1000 eV": 7.73}, "its_peak": {"eV": 82, "Å²": 25.7}, "BEB_rate_coefficient_for_Maxwellian_electrons_m³_per_s": {"kT = 2 eV": {"value": 1.3e-15, "with_the_methods'_highest_and_lowest_ionisation_energies": [9.3e-16, 1.3e-15]}, "kT = 3 eV": {"value": 7.4e-15, "with_the_methods'_highest_and_lowest_ionisation_energies": [5.9e-15, 7.4e-15]}, "kT = 5 eV": {"value": 3.8e-14, "with_the_methods'_highest_and_lowest_ionisation_energies": [3.3e-14, 3.8e-14]}, "kT = 10 eV": {"value": 1.8e-13, "with_the_methods'_highest_and_lowest_ionisation_energies": [1.6e-13, 1.8e-13]}}, "on_G₀W₀'s_levels": {"G₀W₀_levels_[binding_eV,kinetic_eV,electrons,make-up]": [[7.7, 46.2, 2, "57% Mo 4d, 22% C 2p"], [8.1, 51.8, 2, "34% Mo 4d, 32% O 2p"], [8.4, 53.5, 2, "50% Mo 4d, 34% O 2p"], [9.7, 35.9, 4, "72% C 2p"], [13.2, 35.8, 6, "77% C 2p"], [14.0, 37.2, 4, "69% C 2p, 22% H 1s"], [14.5, 50.5, 2, "28% O 2p, 26% C 2p"], [14.7, 36.9, 2, "52% C 2p"], [15.0, 31.0, 2, "61% C 2p, 30% H 1s"], [15.1, 53.7, 6, "62% O 2p, 27% C 2p"], [15.4, 43.9, 2, "43% C 2p, 30% O 2p"], [15.5, 50.2, 6, "49% O 2p, 26% N 2p"], [16.2, 64.8, 2, "42% O 2p, 20% N 2p"], [17.3, 33.2, 2, "59% C 2p, 21% H 1s"], [18.2, 41.0, 2, "41% C 2p"], [18.4, 60.9, 4, "38% O 2p, 21% C 2s"], [18.6, 40.5, 2, "44% C 2p, 24% C 2s"], [20.9, 73.2, 2, "34% N 2s, 22% O 2s"], [22.0, 41.2, 2, "44% C 2s, 27% C 2p"], [23.0, 42.0, 2, "53% C 2s, 29% C 2p"], [24.4, 39.2, 2, "57% C 2s, 24% C 2p"], [27.5, 39.2, 2, "63% C 2s, 24% C 2p"], [34.1, 78.5, 4, "58% O 2s"], [35.0, 76.3, 2, "46% O 2s, 26% N 2s"], [45.2, 49.3, 6, "96% Mo 4p", "DFT's"], [72.2, 33.0, 2, "93% Mo 4s", "DFT's"], [281.0, 435.4, 16, "99% C 1s", "DFT's"], [396.0, 601.4, 2, "100% N 1s", "DFT's"], [524.8, 793.7, 6, "100% O 1s", "DFT's"]], "BEB_cross_section_Å²": {"8 eV": 0.0593, "10 eV": 1.06, "12 eV": 2.56, "15 eV": 4.96, "20 eV": 10.9, "30 eV": 19.9, "50 eV": 27.5, "70 eV": 29.5, "100 eV": 29.1, "200 eV": 23.7, "500 eV": 14.2, "1000 eV": 8.67}, "its_peak": {"eV": 78, "Å²": 29.6}, "BEB_rate_coefficient_for_Maxwellian_electrons_m³_per_s": {"kT = 2 eV": 1.3e-15, "kT = 3 eV": 8.1e-15, "kT = 5 eV": 4.4e-14, "kT = 10 eV": 2.1e-13}, "agreement": "Its first level, at 7.68 eV, is within 1% of ωB97M-V's vertical ionisation energy. Its peak is 15% above that on Hartree–Fock's levels, and its rate at kT = 3 eV is 10% above theirs."}, "in_ωB97M-V": {"dipole_moment_D": 3.96, "mean_polarisability_Å³": 22.3}, "atoms_in_ωB97X-D3(BJ)_Å": "Mo 0.000 0.000 0.000; C 1.130 0.586 -1.976; C 1.839 1.206 -0.906; C 2.072 2.680 -0.733; C 2.352 0.170 -0.073; C 1.972 -1.088 -0.634; C 1.215 -0.836 -1.808; H 0.643 1.108 -2.800; H 2.992 2.981 -1.261; H 2.187 2.944 0.328; H 1.239 3.268 -1.147; H 2.951 0.319 0.825; H 2.219 -2.069 -0.229; H 0.799 -1.588 -2.478; C -1.757 -0.444 -0.830; O -2.750 -0.723 -1.330; C -0.768 1.704 0.689; O -1.164 2.703 1.087; N -0.432 -0.859 1.510; O -0.667 -1.437 2.494", "notes_on_the_results": {"doubts": ["The double hybrid lies 0.68 eV outside the other functionals' range for the vertical ionisation energy. Either side may be wrong, as where one determinant describes a species badly.", "In the reference determinant of B2GP-PLYP-D3(BJ), Mo(MeCp)(CO)2(NO)⁺ at the neutral's structure is a mixture of spins (⟨S²⟩ is 1.23, against 0.75 for a pure doublet), which makes B2GP-PLYP-D3(BJ) less sure."]}, "run_times": ["ωB97X-D3(BJ) relaxations of a neutral species, with its vibrations, and its single points in four functionals and with spin–orbit coupling, and its ions at that structure, its Hartree–Fock orbitals and its dipole in small fields, in PySCF (20 atoms): 2,178 s on 16 vCPUs (AMD EPYC).", "ωB97X-D3(BJ) single points of a neutral and its cation, with the neutral's Hartree–Fock orbitals and G0W0 levels, in PySCF (20 atoms): 457 s on 16 vCPUs (AMD EPYC)."]}